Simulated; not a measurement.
{"film": "Ni2Al3", "face": "Ni₂Al₃(10-11)", "precursor": "Ni(dmap)2", "co_reactants": ["AlCl3", "H2"], "abbreviations": {"Hdmap": "1-dimethylamino-2-propanol, C5H13NO", "dmap": "1-dimethylamino-2-propoxide, C5H12NO"}, "about": "A calculated cycle of thermal atomic layer deposition (ALD), in growth on one face of the film itself, so it says nothing of nucleation on another material. Its values are calculated, and use a measurement only where they say so. The precursor and the process may never have been tried, and volatility wasn't calculated. * marks an adsorbed species, (g) a gas and (s) a solid. Formulas show which atoms are joined, and no multiple bonds.", "caveat": "In rev-vdW-DF2's tests of this slab with Cl, CO and an adatom, a finer k-mesh than the energies' moved an energy of adsorption by up to 0.01 eV (0.9%), a wider cell (where the site was the same) by 0.01 eV (0.9%), and more held layers by 0.04 eV (2.9%), where the percentages are of those energies' mean size.", "series": ["Thermal ALD on Ni₂Al₃(10-11) with AlCl3 and then H2, in which the metal's precursor changes", "Thermal ALD on Ni₂Al₃(10-11) from Ni(dmap)2, in which the co-reactant changes", "Thermal ALD from Ni(dmap)2 and AlCl3 and then H2, in which the film or its face changes"], "conditions": "Ni(dmap)2 at 10 Pa for 2 s, then AlCl3 at 100 Pa for 10 s, then H2 at 100 Pa for 10 s, each followed by 5 s in vacuum. Single AlCl3 units are in equilibrium with larger molecules, which are taken to land as such units with no barrier.", "method": {"slab": "The slab was cut from the crystal at rev-vdW-DF2's lattice (a = 4.023, c = 4.895 Å), and is 8.5 Å thick, with its lowest 56% of atoms held and Al outermost. In rev-vdW-DF2 it had the lowest surface energy of 27 endings of 9 low-index faces that aren't polar, each in its smallest cell, at chemical potentials midway between those of the film's equilibria with its two neighbouring solids.", "dft": "Plane-wave PAW DFT in our DFT code. Each adsorbed fragment and each step was calculated alone on a slab about 11 to 14 Å wide. Learned potentials proposed poses and paths, and rev-vdW-DF2 gave the structures and the adsorbates' harmonic vibrations. r²SCAN+rVV10, optB88-vdW and RPBE are single points on those. optB88-vdW is close kin to rev-vdW-DF2, so their agreement shows little. RPBE has no dispersion, and can leave a molecule unbound on those structures, which acts as a false barrier to its landing, so its kinetics means little for bulky precursors.", "network": "The steps were listed by rule: the loss of each ligand, the scissions of small fragments, chosen transfers of H and of ligands, and the ways to volatile products. A step outside that list may be faster. A metal complex or silane that any of our cycles doses is taken only in the pose in which it lands, even where a step makes it on the face. Some have a form that is lower by 0.2 to about 2 eV, so such a step can be far too slow. A larger ligand breaks down only by the one or two routes that a rough search with the learned potential PET-MAD found easiest, and takes H in one order. That choice matters: for one Ru precursor, adding other cycles' carbon fragments cut the growth 7 to 600 times, and the precursor's own deposition thousands of times. The co-reactant by itself runs on all this cycle's steps, which depend on the precursor's ligands, so its own deposit, and whether growth counts as self-limited, can differ greatly between cycles on one face.", "rates": "Harmonic transition-state theory, on the adsorbates' own modes less a saddle's lowest, with those under 50 cm⁻¹ raised to that, and ideal gases with their full entropy. There's no tunnelling, and equivalent paths count once. Diffusion and a molecule's landing in its adsorbed state are assumed to have no barrier. An atom joins or leaves a solid, with no barrier, as a bare adatom. On a flat face a lone one usually lies well above the solid, so the last ligand may leave more easily at a real step or island. A metal atom can also do so with one of the face's O, as at a kink, and in a further run with one halogen. Either can give etching, which may or may not be real. Where DFT's layers of a compound film's own elements, or of Al or Zn, gather into islands, atoms also pass straight between those and the solids, which can speed etching as well as growth, though a step's values are a lone adatom's. Other atoms first have to leave theirs.", "simulation": "Our own mean-field rate equations, with 15 sites a nm² and nothing fitted to measurements, ran from the clean face for up to 100 cycles. Residues can go on building up for thousands, so even a growth that isn't marked as still changing may later fall, or stop. By-products never return, one with a metal, Si or B but no C or H leaves no faster than its vapour pressure in that functional allows (where it isn't also a reactant, and the calculated solids and 100 Pa of O2 can make it up; RPBE's is often many powers of ten above the others', and can give false etching), and the face keeps its structure. In a cycle, residues stay on top and block the face, and a solid that their chemical potentials favour is only noted. The precursor was also run by itself, on the steps that all its cycles on this face share, and once more with its metal's carbides, nitrides, oxides and phosphides free to grow and one atomic layer of the film within reach. Any carbon of its own can also become graphite, with no barrier, in a third such run, and in no other. In those three its own O, and its N except on a nitride, are crowded as its other fragments are. No other solid has a surface of its own, so the model can miss the growth of an oxide that ends a real window. The cycles ended sooner only where they repeated exactly, or were very slow to integrate. Any others are marked as still changing if their deposit varied by over 5% plus 0.005 atoms a nm² in the last 30, unless they swing. A swing's mean can depend on the time steps. The metal and each calculated compound of the film's two elements can grow, with no barrier to nucleation or to mixing, though a bare metal atom reaches a compound only through its pure solid, and one atomic layer of the earlier film can react in each cycle, or in the whole of a reactant's run by itself. Many windows rest on that depth. Bare foreign adatoms that are under 1e-20 a site name no solid, unless the face also holds islands of them, or bare carbon chains.", "crowding": "A fragment's binding weakens as in DFT's layers of it, or of one with the same two or more atoms other than H, and steeply beyond the densest, which a small cell can make too sharp for a large ligand. Any other, and NH3, is raised by the layer's spreading pressure times its van der Waals footprint, and if it's volatile by at most its binding. Any attraction in DFT's layers is left out, unless single atoms gather into islands. A gas with a calculated vapour pressure counts as volatile above 1e-4 Pa, a sharp switch that can itself start or stop the growth. Only this cycle's own layers lend their curves, so another cycle on this face may crowd the same fragment differently. A molecule that may lie on top of the layer takes almost no room, so one that evaporates slowly can pile up past a layer. A metal complex's saddle is raised as its reactants are, and any other by the mean of its two sides. There are no hydrogen bonds between unlike species, so NH3 and H2O are hindered too much. In 5678 of our rev-vdW-DF2 calculations of a fragment or a saddle in a layer of another, made after this rule was chosen, the mean rise was 0.52 eV, and 0.80 eV by this rule, whose mean error was 0.50 eV (77% of the rises' mean size). 40% of those layers were of O, CO, Cl or F, and 75% on pure metals. A full layer can jam, since a step's products need their whole size in it, which can give a false lack of growth. Growth can be very sensitive to those sizes: making one residue 7% smaller cut one cycle's a hundredfold, and giving fragments that differ only in H their own sizes, in place of one, moved some onsets by over 200 K, in several functionals alike. The model also assumes that H crowds only H, that bare metal atoms crowd only each other, that a co-reactant's own O, N, halogen, Si, B, Al or Zn species crowd only each other (but for O beside a halide or oxide precursor), and that all the rest crowd each other. In DFT's layers those groups do crowd each other. The assumption stands in for a real layer's defects and for reactions on top of it, so the groups' amounts can add up to more than a real face holds. One further run has a single group. Where a layer was calculated in two cells, and its lone fragment binds more strongly in the wider one than in the narrower, that gain is left out, as is any smaller repulsion."}, "checks_against_measurements": ["This model missed our pass mark against published processes (70% of each outcome right, and temperatures within 50 K, better than guessing their median and 75% in order). So did an earlier version, whose cases guided its changes. It ran at its own doses, on flat faces, and is fitted to no case, but wasn't built blind to any. Growth counted, self-limited or not, at any temperature that the paper tried, unless one foreign solid stayed favoured. The figures are rev-vdW-DF2's. Its new cases are too few for a pass. Of 6 processes that grew the metal, it grew it in 3, but all of those are just old cases with one more dose. In 6 that grew an oxide or a nitride, it grew no metal, but nothing else either. For 7 precursors, its temperatures of decomposition were a mean 219 K from the published ones (42% of the absolute temperature; +162 K with its sign), or 120 K (23%; +40 K) if their carbon can become graphite, against 85 K for guessing their median. Many of the published ones are only upper bounds, and one is disputed. On the old cases, which are no test of the changes, it grew the metal in 19 of the 24 that did (RPBE in 4, and rev-vdW-DF2 in 2 if every adsorbate crowds every other), and wrongly in 3 of the 11 that didn't. It was off by 78 K (16%; +58 K) in 18 lowest reported temperatures of growth, against 47 K for guessing, and by 267 K (50%; +255 K) in 8 of decomposition, or 126 K (24%; +37 K) with graphite, against 86 K. Temperatures outside 50 to 650 °C count as those ends, and without graphite 9 of the 15 precursors didn't decompose below 650 °C. Most of the processes that grew the metal burn the ligands of Ru, Rh or Ir, and none confirms the model's growth from a chloride, or of a silicide or an aluminide.", "The model also missed our pass mark on published processes for Co, Cu, Ni, Pt, W and four nitrides, with no silicide or aluminide among them. They were listed beforehand, but the model was then changed after runs on closely related cycles, and a few weren't calculated. In rev-vdW-DF2 it grew the metal in 13 of 15 that did (7 if every adsorbate crowds every other, and 4 in RPBE), though two of those were only a Cu precursor's own decomposition. The count stayed at 13 until more of nitrogen's steps were added, which made it 14, but that came after these results had been seen, so the gain is no test. It grew the metal in just 2 of 12 more that had been set aside as poorer tests. It grew a conducting nitride in 2 of 10 that did, and only from 450 °C. Of 28 that gave an oxide, another nitride or nothing, it wrongly grew the conductor in 11 (4 with that crowding), and nothing in 14. With O₂ or O₃ as the only co-reactant, all 12 processes of Co, Cu, Ni and W really gave oxides, but it gave the metal in 7. It was off by a mean 122 K (23% of the absolute temperature; +89 K with its sign) in 11 lowest reported temperatures of growth, most of all on the nitrides, against 79 K for guessing their median. In 11 temperatures of decomposition, many only bounds and none on Cu or Ni, it was off by 264 K (51%; +264 K), or 135 K (26%; +84 K) with graphite, against 66 K. Those figures count as 650 °C the 2 that didn't grow below that, and the 7 that didn't decompose (1 with graphite).", "Every one was too far uphill in every method, so the methods' spread doesn't show this error. VASP repeated three of them in all but RPBE, and was a further 0.05 to 0.36 eV uphill (2% to 13% of the error). In rev-vdW-DF2, 93 differences between them of over 0.3 eV (5.1 on average) were 15% off, and 95% had the right sign. So rev-vdW-DF2 missed our pass mark (0.5 eV and 15%). For 3 that burn two precursors' ligands, the mean absolute error was 5.53 eV (8.9% of the mean size) in rev-vdW-DF2, 4.46 (7.1%) in r²SCAN+rVV10, 5.67 (9.1%) in optB88-vdW and 4.88 (7.8%) in RPBE. So rev-vdW-DF2 missed our pass mark (the same).", "Against 15 barriers of small molecules on Ru, Rh, Ir and NiAl, derived from measurements (three are those of functionals that match molecular beams, one of them RPBE), the mean absolute error was 0.41 eV (46% of the mean size) in rev-vdW-DF2, 0.50 (55%) in r²SCAN+rVV10, 0.35 (39%) in optB88-vdW and 0.16 (18%) in RPBE. On average rev-vdW-DF2 put the 7 from the gas 0.56 eV (77%) too low, the 5 splittings on the surface 0.29 eV (31%) too low and the 3 recombinations 0.28 eV (22%) too high. In rev-vdW-DF2, 29 differences between them of over 0.2 eV (0.87 on average) were 58% off, and 86% had the right sign. So rev-vdW-DF2 missed our pass mark (0.2 eV and 25%, with differences under 50% off and 85% right in sign). RPBE met it. Trends between faces are barely tested. No measured case had a halogen, a precursor or a large ligand, or was on Mo or a silicide.", "Against 9 binding energies of H, O and small molecules on Ru, Rh and Ir, derived from measurements, the mean absolute error was 0.33 eV (29% of the mean size) in rev-vdW-DF2, 0.49 (43%) in r²SCAN+rVV10, 0.33 (29%) in optB88-vdW and 0.29 (25%) in RPBE. In rev-vdW-DF2, all of them were too strong. RPBE's error is mostly that of NH₃ and two alkanes, which it binds too weakly or not at all. In rev-vdW-DF2, 7 differences between them of over 0.2 eV (0.61 on average) were 25% off, and 100% had the right sign. So rev-vdW-DF2 missed our pass mark (0.2 eV and 25%, with differences under 50% off and 85% right in sign). Trends between faces are barely tested. No measured case had a halogen, a precursor or a large ligand, or was on Mo or a compound."], "this_network": {"fragments": 97, "steps": {"with a saddle": 149, "with no saddle on their lowest proposed path": 1, "with an estimated top": 1, "dropped, since a fragment of theirs falls apart by itself": 1}, "layers": 21}, "how_steps_are_given": "Each functional's list is the reaction energy and the barrier (electronic, in eV), and log10 of the rate constant per second at 200, 300 and 400 °C. All are for the bare face, and count from reactants that lie apart, so crowding changes them. A rate is the constant times each reactant's coverage, and a landing's is for one site at its dose's pressure. The bonds and the prefactor are rev-vdW-DF2's, and the prefactor goes with the electronic barrier at 300 °C. The lists of fastest steps rank only scissions, chosen transfers and desorption, and not additions or most other reverse steps, which may be faster.", "cycle": {"simulation": "rev-vdW-DF2's at 325 °C", "outcome": "self-limited growth, off the film's composition", "its last cycle's balance for each Ni atom, to two figures, without traces but with side reactions, which an endless supply of gas can make huge": "Ni(dmap)2(g) → Ni(s) + 2 CH3N(CH3)CH2C(CH3)O(g) + H2(g)", "route": "One closed route along that cycle's net flows, for one unit of Ni. Others run beside it, so its net reaction needn't be the balance. On balance this route takes up no AlCl3 and H2.", "net": {"reaction": "Ni(dmap)2(g) → Ni(s) + 2 CH3N(CH3)CH2C(CH3)O(g) + H2(g)", "electronic energy, and free energy at 200, 300 and 400 °C with each gas at 1 bar, in eV": {"rev-vdW-DF2": [1.03, -1.21, -1.61, -2.01], "r²SCAN+rVV10": [1.39, -0.84, -1.24, -1.64], "optB88-vdW": [1.13, -1.11, -1.51, -1.9], "RPBE": [0.17, -2.07, -2.47, -2.86]}, "agreement": "The functionals agree on the sign at 300 °C, where they differ by up to 1.23 eV, or 72% of its mean size.", "by_other_methods": {"about": "Enthalpy at 298 K, partly from measurement. The gases and the solid's free atoms are in each method, in Gaussians, with rev-vdW-DF2's vibrations. The atoms condense by their elements' measured enthalpies of sublimation (CRC Handbook, 2000), and a compound forms from its elements in rev-vdW-DF2. It has no spin–orbit coupling, whose lowering of a heavy atom would put deposition further downhill. No rate or simulation uses it. Against the tabulated enthalpies of 12 reductions of gaseous halides and oxides by H₂, the mean absolute error was 0.46 eV (20% of the mean size) in ωB97M-V, 0.55 (23%) in ωB97M(2) and 0.35 (15%) in CCSD(T). So ωB97M-V missed our pass mark (0.5 eV and 15%). On the 26 reactions by which the slabs' methods were checked, the mean absolute error was 0.72 eV (21% of the mean size) in ωB97M-V, 0.85 (25%) in ωB97M(2) and 0.32 (9.4%) in CCSD(T). On the 3 that burn ligands, the mean absolute error was 1.68 eV (2.7% of the mean size) in ωB97M-V, 1.68 (2.7%) in ωB97M(2) and 0.32 (2.1%) in CCSD(T) (on the 1 that gave a value). No scored case had Rh or Ir. The double hybrid ωB97M(2) can break down on Ni and Co complexes: it gives 4.0 eV for Ni(CO)4 → Ni + 4 CO, over twice CCSD(T)'s 1.9. No scored case had Co.", "enthalpy_at_25_°C_eV": {"CCSD(T)": 1.46, "ωB97M-V": 0.66, "ωB97M(2)": 1.64}}}, "doses": [{"dose": "Ni(dmap)2", "sum": "Ni(dmap)2(g) → Ni(s) + 2 CH3N(CH3)CH2C(CH3)O(g) + H2(g)", "steps": [{"step": "Ni(dmap)2(g) → Ni(dmap)2*", "rev-vdW-DF2": [-5.39, 0.0, 3.7, 3.7, 3.6], "r²SCAN+rVV10": [-5.49, 0.0, 3.7, 3.7, 3.6], "optB88-vdW": [-5.6, 0.0, 3.7, 3.7, 3.6], "RPBE": [-3.44, 0.0, 3.7, 3.7, 3.6]}, {"step": "Ni(dmap)2* → Ni(dmap)* + dmap*", "rev-vdW-DF2": [-0.92, 0.33, 9.7, 10.3, 10.7], "r²SCAN+rVV10": [-0.83, 0.47, 8.2, 9.1, 9.7], "optB88-vdW": [-0.9, 0.3, 10.0, 10.6, 11.0], "RPBE": [-1.13, 0.45, 8.4, 9.3, 9.8], "log10_prefactor": 13.2}, {"step": "Ni(dmap)* → Ni(CH3N(CH3)CH2C(CH3)O)* + H*", "times": "2", "rev-vdW-DF2": [0.43, 1.5, -0.5, 1.9, 3.7], "r²SCAN+rVV10": [0.46, 1.49, -0.5, 1.9, 3.7], "optB88-vdW": [0.37, 1.47, -0.3, 2.1, 3.8], "RPBE": [0.55, -1.5, 1.1, 3.0], "log10_prefactor": 15.1}, {"step": "Ni(CH3N(CH3)CH2C(CH3)O)* → Ni* + CH3N(CH3)CH2C(CH3)O*", "times": "2", "rev-vdW-DF2": [-0.29, 3.9, 5.3, 6.3], "r²SCAN+rVV10": [-0.16, 0.85, 3.1, 4.7, 5.8], "optB88-vdW": [-0.31, 0.81, 3.6, 5.0, 6.1], "RPBE": [-0.24, 0.99, 1.7, 3.5, 4.7], "log10_prefactor": 12.2}, {"step": "Ni* + dmap* → Ni(dmap)*", "rev-vdW-DF2": [-0.2, 0.61, 6.4, 7.5, 8.3], "r²SCAN+rVV10": [-0.34, 0.56, 6.9, 7.9, 8.6], "optB88-vdW": [-0.18, 0.62, 6.3, 7.4, 8.2], "RPBE": [-0.25, 0.69, 5.4, 6.7, 7.6], "log10_prefactor": 12.8}, {"step": "CH3N(CH3)CH2C(CH3)O* → CH3N(CH3)CH2C(CH3)O(g)", "times": "2", "rev-vdW-DF2": [3.17, 3.17, -12.5, -6.8, -2.8], "r²SCAN+rVV10": [3.34, 3.34, -14.4, -8.3, -4.1], "optB88-vdW": [3.31, 3.31, -14.0, -8.0, -3.8], "RPBE": [1.73, 1.73, 2.8, 5.8, 7.9], "log10_prefactor": 21.1}, {"step": "2 H* → H2*", "rev-vdW-DF2": [0.8, 1.05, 2.4, 4.2, 5.6], "r²SCAN+rVV10": [0.92, 1.19, 0.9, 3.0, 4.5], "optB88-vdW": [0.87, 1.13, 1.5, 3.5, 5.0], "RPBE": [0.73, 1.05, 2.3, 4.2, 5.6], "log10_prefactor": 13.4}, {"step": "H2* → H2(g)", "rev-vdW-DF2": [0.05, 0.05, 11.5, 11.4, 11.3], "r²SCAN+rVV10": [0.05, 0.05, 11.5, 11.4, 11.3], "optB88-vdW": [0.06, 0.06, 11.3, 11.3, 11.2], "RPBE": [-0.01, 0.0, 12.1, 11.9, 11.8], "log10_prefactor": 11.8}, {"step": "Ni* → Ni(s)", "reaction_energy_eV": {"rev-vdW-DF2": 0.06, "r²SCAN+rVV10": -0.2, "optB88-vdW": 0.13, "RPBE": 0.2}}]}]}, "competing_reactions": {"fastest_steps_of_each_reactant_and_ligand": {"Ni(dmap)2*": [{"step": "Ni(dmap)2* → Ni(dmap)* + dmap*", "values": "as above"}, {"step": "Ni(dmap)2* → Ni(CH3N(CH3)CH2C(CH3)O)(dmap)* + H*", "rev-vdW-DF2": [0.22, 1.42, 0.5, 2.9, 4.5], "r²SCAN+rVV10": [0.25, 1.42, 0.6, 2.9, 4.6], "optB88-vdW": [0.17, 1.41, 0.7, 3.0, 4.6], "RPBE": [0.52, 1.49, -0.2, 2.3, 4.0], "log10_prefactor": 15.4}, {"step": "Ni(dmap)2* + H* → Ni(dmap)* + Hdmap*", "rev-vdW-DF2": [0.8, 1.86, -5.8, -2.4, 0.0], "r²SCAN+rVV10": [0.94, 2.07, -8.0, -4.2, -1.6], "optB88-vdW": [0.95, 1.97, -6.9, -3.4, -0.8], "RPBE": [0.49, 1.87, -6.0, -2.6, -0.2], "log10_prefactor": 13.9}, {"step": "Ni(dmap)2* → Ni(dmap)2(g)", "rev-vdW-DF2": [5.39, 5.39, -37.8, -28.0, -21.1], "r²SCAN+rVV10": [5.49, 5.49, -38.9, -28.9, -21.8], "optB88-vdW": [5.6, 5.6, -40.1, -29.8, -22.6], "RPBE": [3.44, 3.44, -17.0, -10.8, -6.4], "log10_prefactor": 19.4}], "AlCl3*": [{"step": "AlCl3* → AlCl2* + Cl*", "rev-vdW-DF2": [0.09, 0.48, 8.0, 8.9, 9.5], "r²SCAN+rVV10": [0.19, 0.53, 7.4, 8.4, 9.1], "optB88-vdW": [0.11, 0.49, 7.8, 8.7, 9.4], "RPBE": [-0.02, 0.45, 8.2, 9.1, 9.7], "log10_prefactor": 13.1}, {"step": "AlCl3* → AlCl3(g)", "rev-vdW-DF2": [2.56, 2.56, -10.1, -5.6, -2.4], "r²SCAN+rVV10": [2.66, 2.66, -11.2, -6.4, -3.1], "optB88-vdW": [2.65, 2.65, -11.0, -6.3, -3.0], "RPBE": [1.81, 1.81, -2.1, 1.0, 3.2], "log10_prefactor": 17.0}], "H2*": [{"step": "H2* → H2(g)", "values": "as above"}, {"step": "H2* → 2 H*", "rev-vdW-DF2": [-0.8, 0.24, 8.2, 8.4, 8.6], "r²SCAN+rVV10": [-0.92, 0.27, 7.9, 8.2, 8.4], "optB88-vdW": [-0.87, 0.26, 8.0, 8.3, 8.5], "RPBE": [-0.73, 0.32, 7.3, 7.7, 8.0], "log10_prefactor": 10.6}], "dmap*": [{"step": "dmap* → CH3CHCH2N(CH3)CH3* + O*", "rev-vdW-DF2": [-1.6, 1.25, 1.2, 3.4, 4.9], "r²SCAN+rVV10": [-1.72, 1.27, 1.0, 3.2, 4.8], "optB88-vdW": [-1.67, 1.22, 1.6, 3.7, 5.2], "RPBE": [-1.5, 1.42, -0.6, 1.9, 3.7], "log10_prefactor": 14.4}, {"step": "dmap* → CH3N(CH3)CH2C(CH3)O* + H*", "rev-vdW-DF2": [-0.05, -1.5, 1.1, 3.0], "r²SCAN+rVV10": [-0.04, 1.66, -2.4, 0.4, 2.3], "optB88-vdW": [-0.12, -1.7, 1.0, 2.9], "RPBE": [0.05, 1.6, -1.8, 0.9, 2.8], "log10_prefactor": 15.0}]}, "the_precursor_alone": {"about": "One dose and purge of the precursor on the clean face at 400 °C, in rev-vdW-DF2's simulation.", "gases_given_off_less_taken_up_per_nm2": {"CH3N(CH3)CH2C(CH3)O(g)": 8100, "H2(g)": 4100, "Ni(dmap)2(g)": -4100, "CH3CHCHN(CH3)CH3(g)": 9.1, "CH3NCH2(g)": 2.1, "CH3CHCH2(g)": 1.9, "Hdmap(g)": 0.79}, "left_on_each_nm2": {"Ni*": 12, "O*": 11, "CH2CC*": 0.2, "CH3NCH*": 0.18, "CH*": 0.1, "CHCHCH*": 0.098}, "one_of_its_routes": "Ni(dmap)2(g) → Ni(s) + 2 CH3N(CH3)CH2C(CH3)O(g) + H2(g)", "steps": [{"step": "Ni(dmap)2(g) → Ni(dmap)2*", "values": "as above"}, {"step": "Ni(dmap)2* → Ni(dmap)* + dmap*", "values": "as above"}, {"step": "Ni(dmap)* → Ni(CH3N(CH3)CH2C(CH3)O)* + H*", "times": "2", "values": "as above"}, {"step": "Ni(CH3N(CH3)CH2C(CH3)O)* → Ni* + CH3N(CH3)CH2C(CH3)O*", "times": "2", "values": "as above"}, {"step": "Ni* + dmap* → Ni(dmap)*", "values": "as above"}, {"step": "CH3N(CH3)CH2C(CH3)O* → CH3N(CH3)CH2C(CH3)O(g)", "times": "2", "values": "as above"}, {"step": "2 H* → H2*", "values": "as above"}, {"step": "H2* → H2(g)", "values": "as above"}, {"step": "Ni* → Ni(s)", "values": "as above"}]}, "by_thermodynamics": {"about": "Each reactant's most favourable overall reaction by itself or with the film, whatever its rate, among the calculated solids and this network's gases, by rev-vdW-DF2's free energy at 300 °C.", "Ni(dmap)2": {"reaction": "13/3 Ni2Al3(s) + Ni(dmap)2(g) → 2/3 Al2O3(s) + 29/3 NiAl(s) + 2 AlN(s) + 4 C(s) + 6 CH4(g)", "electronic energy, and free energy at 200, 300 and 400 °C with each gas at 1 bar, in eV": {"rev-vdW-DF2": [-15.43, -19.27, -19.95, -20.61], "r²SCAN+rVV10": [-16.45, -20.3, -20.97, -21.64], "optB88-vdW": [-15.83, -19.67, -20.35, -21.01], "RPBE": [-14.55, -18.4, -19.07, -19.74]}, "agreement": "The functionals agree on the sign at 300 °C, where they differ by up to 1.90 eV, or 9% of its mean size."}, "AlCl3": {"reaction": "AlCl3(g) → 1/2 [AlCl3]2(g)", "electronic energy, and free energy at 200, 300 and 400 °C with each gas at 1 bar, in eV": {"rev-vdW-DF2": [-0.63, -0.22, -0.14, -0.06], "r²SCAN+rVV10": [-0.72, -0.3, -0.23, -0.15], "optB88-vdW": [-0.65, -0.24, -0.16, -0.08], "RPBE": [-0.46, -0.05, 0.03, 0.11]}, "agreement": "The functionals disagree on the sign at 300 °C, where they differ by up to 0.26 eV, or 186% of its mean size."}, "H2": "none"}, "decomposition_in_the_gas": {"method": "Single points in Gaussian bases in our DFT code, on PBE0-D3(BJ) structures, for the single steps that a search with the learned potential OrbMol-v2 found likeliest. Saddles have transition-state theory's rates, and bonds that break without one a ceiling, from rejoining at every collision. The rates are for 10 Pa of the vapour in 100 Pa of N2, and are forward ones alone, so less is lost where the products rejoin. Surfaces, chains and routes of several steps aren't counted, and can be far faster. Against 5 measured rates of silanes' and aluminium alkyls' eliminations at high pressure, the rates were off by a mean factor of 18.1 in ωB97M-V, 19.8 in PBE0-D3(BJ) and 86.0 in r²SCAN-D4. As free-energy barriers, in ωB97M-V, 8 differences between them of over 0.2 eV (0.68 on average) were 29% off, and 100% had the right sign. So ωB97M-V missed our pass mark (tenfold, with differences under 50% off and 85% right in sign). No transition metal's rate was checked, nor the slowing at low pressure. These rates aren't in the simulation.", "Ni(dmap)2": {"fastest_at_400_°C": "Ni(dmap)2 → NiH(dmap) + CH3N(CH3)CH2C(CH3)O", "doubts": ["Some of these results are doubtful; see the notes after them."], "log10 of the calculated channels' forward rate per second at 200, 300 and 400 °C": {"ωB97M-V": [-4.7, -1.4, 0.9], "PBE0-D3(BJ)": [-3.3, -0.3, 1.9], "r²SCAN-D4": [-3.3, 0.2, 2.5], "ωB97M(2)": [-8.7, -3.2, 0.1], "CCSD(T)": [-6.8, -1.6, 0.8]}, "notes_on_the_results": {"doubts": ["The total lacks Ni(dmap)2 → Ni(dmap)(CH3) + CH3N(CH3)CH2CHO, which has no rate but may be faster.", "The fastest channel, Ni(dmap)2 → NiH(dmap) + CH3N(CH3)CH2C(CH3)O, needs a change of spin, so its real rate may be lower by many powers of ten.", "ωB97M-V's energy of Ni(dmap)2 → NiH(dmap) + CH3N(CH3)CH2C(CH3)O is 44 kJ/mol below CCSD(T)'s 293 (both electronic), so the main value is unsure.", "The energy of Ni(dmap)2 → NiH(dmap) + CH3N(CH3)CH2C(CH3)O by ωB97M(2) lies 49 kJ/mol outside the other functionals' 243 to 262 (all electronic). Either side may be wrong."]}}, "AlCl3": {"fastest_at_400_°C": "AlCl3 → AlCl2 + Cl", "log10 of a ceiling on the calculated channels' forward rate per second at 200, 300 and 400 °C": {"ωB97M-V": [-40.4, -30.4, -24.0], "PBE0-D3(BJ)": [-38.6, -28.8, -22.6], "r²SCAN-D4": [-38.8, -29.1, -22.9], "ωB97M(2)": [-39.3, -29.6, -23.4], "CCSD(T)": [-39.3, -29.6, -23.4]}, "notes_on_the_results": {"doubts": ["The splitting of Al2Cl6 isn't counted as decomposition. In ωB97M-V, 0.134% of the formula units in 10 Pa are single AlCl3 at 100 °C, and 99.8% at 400 °C. The total lacks their reactions with each other, and the oligomers' own channels."]}}, "H2": {"fastest_at_400_°C": "H2 → 2 H", "log10 of a ceiling on the calculated channels' forward rate per second at 200, 300 and 400 °C": {"ωB97M-V": [-39.8, -31.6, -25.8], "PBE0-D3(BJ)": [-38.0, -30.1, -24.5], "r²SCAN-D4": [-39.4, -31.3, -25.6], "ωB97M(2)": [-39.8, -31.6, -25.8], "CCSD(T)": [-40.2, -31.9, -26.1]}}}}, "simulated_growth": {"about": "Simulated every 25 °C. Growth is the metal's atoms a nm² in the last cycle, and counts from 0.15. It's unlimited, as in chemical vapour deposition, if it's over 30 or if a dose of the precursor by itself still deposits over a quarter as much after 200 to 1,900 s of it, on the shared steps, which lack any traps or routes that this cycle's add. That deposit may then still be changing, by tenfold or more. What one reactant deposits otherwise is named at about that share, and etching is a net loss of the metal. Such rates assume an endless supply of gas. Self-limited growth needn't be saturated, since the cycle may clear the residues that stop a reactant by itself. A window is where growth is self-limited, the metal's share of the deposit is within 9 at.% of the film's, the precursor doesn't go on depositing with its residues, and no foreign solid is named. One is named only if it's favoured at the end of every dose (in unlimited growth, of the precursor's), among the elements and the incomplete set of compounds, nearly all binary, that were calculated. The face also has to hold over one atom a nm² of each of its foreign elements, even if only in whole ligands, so a solid may be favoured within a window too. Of several, the one that gains most for each of its atoms is named, though another may be more stable. All four functionals put every checked deposition from a halide, a carbonyl or RuO4 too far uphill, by about half of its enthalpy's mean size, so a lack of growth, or etching, may be false even where they agree.", "doubt": "Any metal from the precursor by itself grows at this compound face's rates, though it would soon cover the face, so such growth may be false. As the precursor lands, a ligand already lets go of much of its hold on the metal, so its binding includes that, and its first barriers aren't those of the whole molecule. Whether a search finds such a form is partly chance, and can make similar precursors' binding differ by over 2 eV. The precursor's carbon has no sink in the model's main runs, so any that stays shuts the face, and limits the growth by assumption. A lack of deposition by the precursor alone, or a window's upper end, is therefore no sign that it's stable. In the other limit, if its carbon can also become graphite with no barrier, which may be too easy, the precursor alone first goes on depositing at 225 °C in rev-vdW-DF2. Only bare C atoms and chains become graphite, so any other fragments can jam the face, and delay that by over 100 K. Growth counts as self-limited at 275 to 375 and 550 to 650 °C in rev-vdW-DF2; 550 to 625 °C in RPBE, though it's unlimited at a lower temperature. Only thresholds tell the two apart, so it may still rise in step with the dose. Near or below the simulated amounts of O*, DFT's layers rebuild the face or react, so their saturation is unsure, and a real face may go on reacting.", "rev-vdW-DF2": {"outcomes": {"50 to 100 °C": "no growth of Ni2Al3, with solid Al2O3 favoured", "125 °C": "no growth of Ni2Al3, with solid C favoured", "150 to 175 °C": "no growth of Ni2Al3, with solid Al2O3 favoured", "200 °C": "no growth of Ni2Al3, with solid C favoured", "225 °C": "self-limited growth, off the film's composition", "275 to 325 °C": "self-limited growth, off the film's composition", "350 to 375 °C": "self-limited growth, off the film's composition, with solid Al2O3 favoured", "400 °C": "unlimited growth, off the film's composition, with solid Al2O3 favoured", "425 °C": "unlimited growth, off the film's composition, with solid Al2O3 favoured; the precursor by itself deposits more if its residues can form Ni3C (which is unstable to its elements at 300 °C, and so stands for an impure film)", "450 to 525 °C": "no growth of Ni2Al3, with solid Al2O3 favoured", "550 to 600 °C": "self-limited growth, off the film's composition, with solid Al2O3 favoured", "625 to 650 °C": "self-limited growth, off the film's composition"}, "°C": [100, 150, 200, 250, 300, 350, 400], "Ni in a cycle": [0, 0.013, 0.065, 1.0, 16, 0.4, 0.26], "Al in a cycle": [0, 0, 0, 0, 0, 0.013, 0.057], "Ni from the precursor alone, with no sink for its carbon": [0, 0.018, 0.011, 0.32, 0.053, 0.023, 0.068], "the same if its residues can form solids": [0, 0.018, 0.011, 0.3, 0.038, 0.023, 0.1], "Ni from the precursor alone, if its residues can form solids, and its carbon graphite, with no barrier": [0, 0.018, 0.023, 1.5, 0.17, 0.023, 0.1], "still_changing_in_the_last_cycle": "125 to 200 and 275 to 475 °C", "earlier_cycles_that_did_grow_where_the_last_doesn't,_if_ten_or_more": {"200 °C": 11}, "C left in broken ligands by its first dose": [0, 0, 3.8, 10, 10, 8.0, 1.5], "at_200_°C_where_the_cycles_give_no_growth": {"left_on_each_nm2": {"O*": 8.8, "Ni*": 6.8, "NiCl2*": 3.5, "CH2CCH*": 0.8}, "most_limiting_step": "The face is still slowly filling with O, of which the doses remove less than they bring."}}, "r²SCAN+rVV10": {"outcomes": {"50 to 125 °C": "no growth of Ni2Al3, with solid Al2O3 favoured", "150 °C": "no growth of Ni2Al3, with solid C favoured", "175 to 225 °C": "no growth of Ni2Al3, with solid Al2O3 favoured", "250 to 350 °C": "self-limited growth, off the film's composition, with solid Al2O3 favoured", "375 °C": "no growth of Ni2Al3, with solid Al2O3 favoured", "400 to 425 °C": "self-limited growth, off the film's composition, with solid Al2O3 favoured", "450 to 575 °C": "no growth of Ni2Al3, with solid Al2O3 favoured", "600 to 650 °C": "self-limited growth, off the film's composition, with solid Al2O3 favoured"}, "°C": [100, 150, 200, 250, 300, 350, 400], "Ni in a cycle": [0, 0.033, 0.022, 0.63, 1.3, 0.2, 0.16], "Al in a cycle": [0, 0, 0, 0, 0, 0, 0.012], "Ni from the precursor alone, with no sink for its carbon": [-0.012, 0.017, 0.028, 0.086, 0.0091, 0.0094, 0.017], "Ni from the precursor alone, if its residues can form solids, and its carbon graphite, with no barrier": [-0.012, 0.017, 0.028, 0.17, 0.014, 0.0094, 0.02], "still_changing_in_the_last_cycle": "225 and 275 to 550 °C", "earlier_cycles_that_did_grow_where_the_last_doesn't,_if_ten_or_more": {"375 °C": 51}, "C left in broken ligands by its first dose": [0, 0, 3.6, 10, 9.4, 5.2, 0.21], "at_225_°C_where_the_cycles_give_no_growth": {"left_on_each_nm2": {"O*": 7.3, "NiCl2*": 3.5, "CH2CCH*": 1.3, "Ni*": 0.57}, "most_limiting_step": "The face is still slowly filling with O, of which the doses remove less than they bring."}}, "optB88-vdW": {"outcomes": {"50 to 100 °C": "no growth of Ni2Al3, with solid Al2O3 favoured", "125 to 150 °C": "no growth of Ni2Al3, with solid C favoured", "175 °C": "no growth of Ni2Al3, with solid Al2O3 favoured", "200 °C": "no growth of Ni2Al3, with solid C favoured", "225 °C": "self-limited growth, off the film's composition, with solid C favoured", "250 to 325 °C": "self-limited growth, off the film's composition", "350 to 400 °C": "self-limited growth, off the film's composition, with solid Al2O3 favoured", "425 °C": "unlimited growth, off the film's composition, with solid Al2O3 favoured; the precursor by itself deposits more if its residues can form Ni3C (which is unstable to its elements at 300 °C, and so stands for an impure film)", "450 °C": "unlimited growth, off the film's composition, with solid Al2O3 favoured", "475 to 550 °C": "no growth of Ni2Al3, with solid Al2O3 favoured", "575 to 600 °C": "no growth of Ni2Al3", "625 to 650 °C": "etching"}, "°C": [100, 150, 200, 250, 300, 350, 400], "Ni in a cycle": [0, 0.031, 0.012, 1.3, 5.3, 0.65, 1.5], "Al in a cycle": [0, 0, 0, 0, 0, 0, 0.022], "Ni from the precursor alone, with no sink for its carbon": [0, 0.061, 0.0075, 0.12, 0.025, 0.024, 0.13], "the same if its residues can form solids": [0, 0.061, 0.0075, 0.11, 0.029, 0.024, 0.19], "Ni from the precursor alone, if its residues can form solids, and its carbon graphite, with no barrier": [0, 0.061, 0.023, 0.79, 0.03, 0.024, 0.19], "still_changing_in_the_last_cycle": "150, 200 and 250 to 500 °C", "C left in broken ligands by its first dose": [0, 0, 6.9, 11, 9.9, 5.0, 0.76], "at_200_°C_where_the_cycles_give_no_growth": {"left_on_each_nm2": {"Ni*": 11, "O*": 8.5, "NiCl2*": 3.6, "CH2CCH*": 1.1}, "most_limiting_step": "dmap* → CH3N(CH3)CH2C(CH3)O* + H*, in the dose and purge of Ni(dmap)2. Made ten times faster both ways, it raises the growth a few cycles later from 0.0073 to 0.28, the most of 1 tried that pile up no residue. Over the last 20 of 200 more cycles the mean growth is 0.22 with that haste, and 0.064 without."}}, "RPBE": {"outcomes": {"50 to 75 °C": "no growth of Ni2Al3", "100 °C": "no growth of Ni2Al3, with solid Al2O3 favoured", "125 °C": "no growth of Ni2Al3, with solid AlN favoured", "150 °C": "no growth of Ni2Al3, with solid Al2O3 favoured", "175 °C": "no growth of Ni2Al3, with solid C favoured", "200 to 475 °C": "unlimited growth, off the film's composition, with solid C favoured", "500 to 525 °C": "unlimited growth, off the film's composition", "650 °C": "unlimited growth, off the film's composition"}, "°C": [100, 150, 200, 250, 300, 350, 400], "Ni in a cycle": [0, 0, 0.44, 1.9, 16, 160, 1100], "Al in a cycle": [0, 0, 0, 0, 0, 0, 0], "Ni from the precursor alone, with no sink for its carbon": [0, 0, 0.21, 1.9, 16, 160, 1100], "Ni from the precursor alone, if its residues can form solids, and its carbon graphite, with no barrier": [0, 0, 0.21, 2.0, 17, 170, 1200], "still_changing_in_the_last_cycle": "175 and 450 to 550 °C", "C left in broken ligands by its first dose": [0, 0, 0.014, 0.62, 0.056, 0.012, 0.0064], "at_175_°C_where_the_cycles_give_no_growth": {"left_on_each_nm2": {"Ni*": 11, "NiCl2*": 3.6, "O*": 1.9, "Ni(dmap)*": 1.8}}}, "rev-vdW-DF2, if every adsorbate crowds every other": {"50 °C": "no growth of Ni2Al3, with solid Al2O3 favoured", "75 °C": "no growth of Ni2Al3", "100 to 150 °C": "no growth of Ni2Al3, with solid Al2O3 favoured", "175 °C": "no growth of Ni2Al3", "200 °C": "no growth of Ni2Al3, with solid Al2O3 favoured", "225 °C": "no growth of Ni2Al3, with solid C favoured", "250 to 625 °C": "no growth of Ni2Al3, with solid Al2O3 favoured", "650 °C": "no growth of Ni2Al3"}, "rev-vdW-DF2, if a metal atom can join or leave the film with one halogen, as at a kink": {"50 to 100 °C": "no growth of Ni2Al3, with solid Al2O3 favoured", "125 °C": "no growth of Ni2Al3, with solid C favoured", "150 to 175 °C": "no growth of Ni2Al3, with solid Al2O3 favoured", "200 °C": "no growth of Ni2Al3, with solid C favoured", "225 °C": "self-limited growth, off the film's composition", "250 °C": "unlimited growth, off the film's composition, with solid C favoured", "275 to 325 °C": "self-limited growth, off the film's composition", "350 to 375 °C": "self-limited growth, off the film's composition, with solid Al2O3 favoured", "400 °C": "unlimited growth, off the film's composition, with solid Al2O3 favoured", "425 °C": "unlimited growth, off the film's composition, with solid Al2O3 favoured; the precursor by itself deposits more if its residues can form Ni3C (which is unstable to its elements at 300 °C, and so stands for an impure film)", "450 to 525 °C": "no growth of Ni2Al3, with solid Al2O3 favoured", "550 to 600 °C": "self-limited growth, off the film's composition, with solid Al2O3 favoured", "625 to 650 °C": "self-limited growth, off the film's composition"}}, "one_simulated_cycle": {"about": "Cycle 100 of rev-vdW-DF2's simulation at 325 °C, on each nm². Only the largest amounts are given.", "doses": [{"dose": "Ni(dmap)2", "gases_given_off_less_taken_up": {"CH3N(CH3)CH2C(CH3)O(g)": 41, "H2(g)": 21, "Ni(dmap)2(g)": -21, "CH3CHCHN(CH3)CH3(g)": 0.024, "Hdmap(g)": 0.0078}, "left_after_its_purge": {"Ni*": 12, "O*": 12, "NiCl2*": 3.6, "CH*": 0.36, "N*": 0.11, "Cl*": 0.095}, "change_in_solids": {"Ni(s)": 21}}, {"dose": "AlCl3", "gases_given_off_less_taken_up": {"H2(g)": 0.017}, "left_after_its_purge": {"Ni*": 12, "O*": 12, "NiCl2*": 3.6, "CH*": 0.33, "N*": 0.11, "Cl*": 0.1}, "change_in_solids": {}}, {"dose": "H2", "gases_given_off_less_taken_up": {"H2(g)": -0.043, "HCl(g)": 0.013, "CH3(g)": 0.0053}, "left_after_its_purge": {"Ni*": 12, "O*": 12, "NiCl2*": 3.6, "CH*": 0.38, "N*": 0.11, "Cl*": 0.095}, "change_in_solids": {}}], "atoms_still_piling_up_in_each_cycle": {"O": 0.025}}, "simulated_window_up_to_400_°C": {"rev-vdW-DF2": "none", "r²SCAN+rVV10": "none", "optB88-vdW": "none", "RPBE": "none", "agreement": "No functional has one.", "rev-vdW-DF2, if every adsorbate crowds every other": "none", "rev-vdW-DF2, if a metal atom can join or leave the film with one halogen, as at a kink": "none", "self-limited growth, without the window's other conditions": {"rev-vdW-DF2": "225 and 275 to 375 °C", "r²SCAN+rVV10": "250 to 350 and 400 °C", "optB88-vdW": "225 to 400 °C", "RPBE": "none"}}}